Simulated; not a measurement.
{"formula": "CdP4", "space_group": "P2_1/c", "property": "band gap under pressure", "method": {"name": "r²SCAN, from cells of slightly less and more volume with the shape and atoms relaxed, at 0 K", "program": "dft", "known_error": "In our tests of r²SCAN on nine mostly stiff crystals without moments, the gap's dE/d ln V was on average 1.0 eV from the measured one and its dE/dP 7 meV per GPa, though a soft crystal's error per GPa can be many times that."}, "structure": {"cell": {"a": 5.289, "b": 5.176, "c": 7.66, "beta": 99.41}, "sites": [["Cd", "2a", 0, 0, 0], ["P", "4e", 0.2623, 0.2104, 0.7519], ["P", "4e", 0.3995, 0.602, 0.1003]], "relaxed_in": "r²SCAN", "starting_structure": "a measured one from the Crystallography Open Database"}, "values": {"gap_slope_with_pressure_meV_per_GPa": -65.0, "gap_slope_with_log_volume_eV": 4.16, "least_direct_gap_slope_with_log_volume_eV": 4.19, "hydrostatic_bulk_modulus_GPa": 64.0}, "ground_state": {"method": "r²SCAN", "program": "dft", "energy_above_hull_meV_per_atom": 0, "band_gap_eV": 0.62, "magnetic_order": "none"}, "notes_on_the_results": {"notes": ["With 2% less and more volume (steps of 0.02 in ln V), and the shape and atoms relaxed, the pressure changes by +1.34 and −1.21 GPa, which is a bulk modulus of 64.0 GPa. Each 1% of volume changes a by 0.38%, b by 0.34% and c by 0.28%, and the angles too.", "The r²SCAN gap changes by −84 meV when squeezed and by +83 meV when stretched, so dE/d ln V is 4.16 eV and dE/dP is −65.0 meV per GPa.", "The least direct gap changes by −84 meV when squeezed and by +84 meV when stretched, so its dE/d ln V is 4.19 eV and its dE/dP is −65.4 meV per GPa.", "The remaining notes are on the crystal's structure and ground state.", "At its size, the gap in r²SCAN is typically 20 to 40% too narrow, by our tests, and can be under half the real one."]}, "run_times": {"this_property": ["r²SCAN relaxation in a fixed cell, 9 runs (10 atoms, 200 k-points): from 9 s (2 steps) to 15 s (4 steps) on 16 vCPUs, summing to 1.9 min.", "r²SCAN single point with band energies, 2 runs (10 atoms, bands at 71 k-points): 27 s (108 k-points) and 28 s (120 k-points) on 4 vCPUs (AMD EPYC).", "r²SCAN single point with band energies (10 atoms, 120 k-points, bands at 71 k-points): 5 s on 16 vCPUs (AMD EPYC).", "Together these used 35 vCPU-minutes."]}}